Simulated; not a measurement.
{"formula": "CuMg2GeSe4", "space_group": "I-42m", "property": "plasma frequency and Fermi velocity", "method": {"name": "r²SCAN+rVV10", "program": "The DFT code and BoltzTraP2 26.3.1", "known_error": "In our tests on 28 metals, its plasma frequencies missed the measured ones by 13% in the median and were mostly too high, most of all in the magnets Fe and FeSn, at 1.7 and 2.6 times the measured."}, "notes": ["BoltzTraP2 interpolated the bands from 278 irreducible k-points. The sums over the Fermi surface are at 300 K, without spin–orbit coupling. The plasma frequency is Drude's, unscreened. All electrons are taken to have one mean free path λ, which isn't calculated. Correlations that make electrons heavier are left out."], "values": {"plasma_frequency_eV": 2.05, "rms_fermi_velocity_1e5_m_per_s": 3.1, "resistivity_times_mean_free_path_1e-16_ohm_m2": 38.3, "lowest_plasma_frequency_eV": 0.91, "highest_plasma_frequency_eV": 2.42, "resistivity_times_mean_free_path_along_best_axis_1e-16_ohm_m2": 27.9, "resistivity_times_mean_free_path_along_worst_axis_1e-16_ohm_m2": 149}, "structure": {"cell": {"a": 5.86, "c": 11.518}, "sites": [["Cu", "2a", 0, 0, 0], ["Mg", "4d", 0, 0.5, 0.25], ["Ge", "2b", 0, 0, 0.5], ["Se", "8i", 0.2389, 0.2389, 0.1191]], "relaxed_in": "r²SCAN+rVV10", "starting_structure": "a calculated one from the Alexandria database"}, "ground_state": {"method": "r²SCAN+rVV10", "program": "dft", "energy_above_hull_meV_per_atom": 132, "magnetic_order": "none"}, "notes_on_the_results": {"notes": ["The plasma frequency is 2.42 eV in the ab plane and 0.91 along c, with a root mean square of 2.05. On their own k-mesh, these sums have 0.41 states per eV and atom at the Fermi level.", "The resistivity times λ is 27.9 × 10⁻¹⁶ Ω m² in the ab plane and 149 along c, with a harmonic mean of 38.3."]}, "run_times": {"this_property": ["r²SCAN+rVV10 single point with band energies (8 atoms, 245 k-points, bands at 46 k-points): 29 s on 4 vCPUs (AMD EPYC).", "r²SCAN+rVV10 single point with band energies, 4 runs (8 atoms, 245 k-points): from 10 s (bands at 105 k-points) to 26 s (bands at 320 k-points) on 16 vCPUs (AMD EPYC), summing to 83 s.", "BoltzTraP2, band interpolation and Boltzmann transport, 3 runs (8 atoms, 1 band): from 2 s (46 irreducible k-points) to 3 s (278 irreducible k-points) on 4 vCPUs (AMD EPYC), summing to 7 s.", "Together these used 25 vCPU-minutes."]}}